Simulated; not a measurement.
{"formula": "La2YMg9", "space_group": "R-3m", "property": "orbital make-up of the electronic states", "method": {"name": "r²SCAN, with Löwdin's projections of the states", "program": "our DFT code", "known_error": "In our tests on 61 crystals, our DFT code and VASP agreed within 0.05 eV on a centre and 1 point on a share nine times in ten, but another choice of orbitals often changes a share by 10 to 60% of itself, and typically moves a centre by 0.1 eV, or by 0.3 for an early metal's d and 0.7 for a metal's p."}, "notes": ["Our DFT code projects the states on free atoms' orbitals, made orthogonal by Löwdin's method, and our own script averages over energy, so counts and shares are approximate.", "A shell's centre is the mean energy of the middle 80% of its filled states, over all its element's atoms, and its marks are the means around their 10% and 90% points. Its count includes its share of the bonds, so a formally empty shell has one too.", "Energies are from the Fermi level, and states are counted down to −12 eV, or −17 for La 5d and Y 4d. A shell may have gaps between its marks, so its centre is a mean and needn't be a level. Weight in a distant band can pull a mark far out, and the centre too.", "Densities of states are of both spins, and are converged to about 5%, except beside narrow peaks and in dips. Those at the Fermi level are averaged over about 0.1 eV, so beside a steep edge they take in its tail.", "The d shells of La and Y are wide enough to take in part of the neighbours' states, so their weight in the filled states and at the Fermi level can be too high.", "The f shell of La is empty in the free atom, so its count is mixed in from other states, and its weight in the filled states and at the Fermi level depends much on the projection."], "caution": "Some of these results are doubtful; see the notes after them.", "structure": {"cell": {"a": 6.099, "c": 29.841}, "sites": [["La", "6c", 0, 0, 0.1439], ["Y", "3a", 0, 0, 0], ["Mg", "3b", 0, 0, 0.5], ["Mg", "6c", 0, 0, 0.334], ["Mg", "18h", 0.1654, 0.8346, 0.2515]], "relaxed_in": "r²SCAN", "starting_structure": "a calculated one from the Alexandria database"}, "values": {"filled_shells": {"La 5d": {"electrons_per_atom": 2.9, "centre_eV": -1.1, "lower_mark_eV": -3.0, "upper_mark_eV": -0.2}, "La 4f": {"electrons_per_atom": 0.1, "centre_eV": -0.64, "lower_mark_eV": -2.1, "upper_mark_eV": -0.1}, "Y 4d": {"electrons_per_atom": 2.4, "centre_eV": -1.06, "lower_mark_eV": -3.3, "upper_mark_eV": -0.1}}, "states_at_the_fermi_level_per_eV_per_atom": 0.75, "mean_states_per_eV_per_atom_in_ranges_from_the_fermi_level": {"−1.5 to 0 eV": 0.65, "−0.3 to 0 eV": 0.8, "0 to 0.3 eV": 0.8, "0 to 1.5 eV": 0.69}, "shares_at_the_fermi_level_percent": {"La 5d": 39, "Y 4d": 17, "La 4f": 3, "the rest": 41}, "states_at_the_fermi_level_per_eV_per_atom_of_its_element": {"La 5d": 1.77, "La 4f": 0.13, "Y 4d": 1.58}}, "ground_state": {"method": "r²SCAN", "program": "our DFT code", "energy_above_hull_meV_per_atom": 59, "magnetic_order": "none"}, "notes_on_the_results": {"notes": ["Within 1.5 eV of the Fermi level the density of states, per eV and atom and averaged over about 0.1 eV, is highest (1.26) at the upper end of that range. Within 1.5 eV of the Fermi level it is lowest (0.35) at −1.45 eV.", "The rest of the states lies in shells that aren't named, such as most elements' outer s, or in no orbital, as between the atoms. At the Fermi level it is so large that the named shells are a poor description. Most metals' empty p shells aren't projected on, so their neighbours' counts and shares take in part of that weight."]}, "run_times": {"this_property": ["Our DFT code, r²SCAN single point with density of states (12 atoms, 7×7×7 k-mesh, 13×13×13 k-mesh for the density of states): 34 s on 16 vCPUs (AMD EPYC)."]}}